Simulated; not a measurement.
{"formula": "Li6Mg3Tl", "space_group": "P2_1/m", "property": "orbital make-up of the electronic states", "method": {"name": "r²SCAN, with Löwdin's projections of the states", "program": "our DFT code", "known_error": "In our tests on 61 crystals, our DFT code and VASP agreed within 0.05 eV on a centre and 1 point on a share nine times in ten, but another choice of orbitals often changes a share by 10 to 60% of itself, and typically moves a centre by 0.1 eV, or by 0.3 for an early metal's d and 0.7 for a metal's p."}, "notes": ["Our DFT code projects the states on free atoms' orbitals, made orthogonal by Löwdin's method, and our own script averages over energy, so counts and shares are approximate.", "A shell's centre is the mean energy of the middle 80% of its filled states, over all its element's atoms, and its marks are the means around their 10% and 90% points. Its count includes its share of the bonds, so a formally empty shell has one too.", "Energies are from the Fermi level, and states are counted down to −17 eV. A shell may have gaps between its marks, so its centre is a mean and needn't be a level. Weight in a distant band can pull a mark far out, and the centre too.", "Densities of states are of both spins, and are converged to about 5%, except beside narrow peaks and in dips. Those at the Fermi level are averaged over about 0.1 eV, so beside a steep edge they take in its tail.", "These states are calculated without spin–orbit coupling, which would split Tl 6p."], "caution": "Some of these results are doubtful; see the notes after them.", "structure": {"cell": {"a": 8.312, "b": 4.81, "c": 10.286, "beta": 106.01}, "sites": [["Li", "2e", 0.0435, 0.25, 0.4005], ["Li", "2e", 0.1439, 0.25, 0.7002], ["Li", "2e", 0.2282, 0.25, 0.9953], ["Li", "2e", 0.4435, 0.25, 0.6071], ["Li", "2e", 0.6565, 0.25, 0.204], ["Li", "2e", 0.8629, 0.25, 0.8191], ["Mg", "2e", 0.3469, 0.25, 0.2986], ["Mg", "2e", 0.5537, 0.25, 0.9072], ["Mg", "2e", 0.7399, 0.25, 0.5099], ["Tl", "2e", 0.9475, 0.25, 0.1149]], "relaxed_in": "r²SCAN", "starting_structure": "a calculated one from the Alexandria database"}, "values": {"filled_shells": {"Tl 6s": {"electrons_per_atom": 1.6, "centre_eV": -6.57, "lower_mark_eV": -7.9, "upper_mark_eV": -2.5}, "Tl 6p": {"electrons_per_atom": 3.1, "centre_eV": -1.59, "lower_mark_eV": -3.7, "upper_mark_eV": -0.4}}, "states_at_the_fermi_level_per_eV_per_atom": 0.35, "mean_states_per_eV_per_atom_in_ranges_from_the_fermi_level": {"−1.5 to 0 eV": 0.37, "−0.3 to 0 eV": 0.35, "0 to 0.3 eV": 0.35, "0 to 1.5 eV": 0.31}, "shares_at_the_fermi_level_percent": {"Tl 6p": 19, "Tl 6s": 2, "the rest": 79}, "states_at_the_fermi_level_per_eV_per_atom_of_its_element": {"Tl 6s": 0.061, "Tl 6p": 0.66}}, "ground_state": {"method": "r²SCAN", "program": "our DFT code", "energy_above_hull_meV_per_atom": 27, "magnetic_order": "none"}, "notes_on_the_results": {"notes": ["Within 1.5 eV of the Fermi level the density of states, per eV and atom and averaged over about 0.1 eV, is highest (0.46) at −0.80 eV. Within 1.5 eV of the Fermi level it is lowest (0.27) at the upper end of that range.", "The rest of the states lies in shells that aren't named, such as most elements' outer s, or in no orbital, as between the atoms. At the Fermi level it is so large that the named shells are a poor description. Most metals' empty p shells aren't projected on, so their neighbours' counts and shares take in part of that weight."]}, "run_times": {"this_property": ["Our DFT code, r²SCAN single point with density of states (20 atoms, 160 k-points, 882-point k-mesh for the density of states): 32 s on 16 vCPUs (AMD EPYC)."]}}